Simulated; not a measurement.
{"formula": "PrRu2Al10", "space_group": "Cmcm", "property": "plasma frequency and Fermi velocity", "method": {"name": "r²SCAN", "program": "Our DFT code and BoltzTraP2 26.3.1", "known_error": "In our tests on 28 metals, its plasma frequencies missed the measured ones by 13% in the median and were mostly too high, most of all in the magnets Fe and FeSn, at 1.7 and 2.6 times the measured."}, "notes": ["BoltzTraP2 interpolated the bands from 616 irreducible k-points. The sums over the Fermi surface are at 300 K, without spin–orbit coupling. The plasma frequency is Drude's, unscreened. All electrons are taken to have one mean free path λ, which isn't calculated. Correlations that make electrons heavier are left out.", "The remaining notes are on the crystal's structure and ground state.", "Pr is calculated as trivalent, with its 4f electrons held in the core, so their moment and levels are left out. Its PAW file is pslibrary's, regenerated with an added f projector that was set by agreement with VASP."], "values": {"plasma_frequency_eV": 2.2, "rms_fermi_velocity_1e5_m_per_s": 3.77, "resistivity_times_mean_free_path_1e-16_ohm_m2": 41.8, "lowest_plasma_frequency_eV": 2.04, "highest_plasma_frequency_eV": 2.28, "resistivity_times_mean_free_path_along_best_axis_1e-16_ohm_m2": 38.8, "resistivity_times_mean_free_path_along_worst_axis_1e-16_ohm_m2": 46.8}, "structure": {"cell": {"a": 9.085, "b": 10.265, "c": 9.149}, "sites": [["Pr", "4c", 0, 0.1231, 0.25], ["Ru", "8d", 0.25, 0.25, 0], ["Al", "8e", 0.2287, 0, 0], ["Al", "8f", 0, 0.1624, 0.6014], ["Al", "8f", 0, 0.3779, 0.0515], ["Al", "8g", 0.1484, 0.6304, 0.25], ["Al", "8g", 0.2274, 0.3645, 0.25]], "relaxed_in": "r²SCAN", "starting_structure": "a calculated one from the Materials Project"}, "ground_state": {"method": "r²SCAN", "program": "our DFT code", "energy_above_hull_meV_per_atom": 0, "magnetic_order_without_4f_moments": "none"}, "notes_on_the_results": {"notes": ["The plasma frequency is 2.28 eV along b, 2.27 along c and 2.04 along a, with a root mean square of 2.20. On their own k-mesh, these sums have 0.21 states per eV and atom at the Fermi level.", "The resistivity times λ is 38.8 × 10⁻¹⁶ Ω m² along c, 40.7 along b and 46.8 along a, with a harmonic mean of 41.8."]}, "run_times": {"this_property": ["Our DFT code, r²SCAN single point with band energies, 7 runs (26 atoms, 108 k-points): from 18 s (bands at 93 k-points) to 50 s (bands at 616 k-points) on 16 vCPUs, summing to 4.2 min.", "BoltzTraP2, band interpolation and Boltzmann transport, 4 runs (26 atoms): from 2 s (7 bands, 93 irreducible k-points) to 5 s (7 bands, 616 irreducible k-points) on 4 vCPUs (AMD EPYC), summing to 13 s.", "Together these used 68 vCPU-minutes."]}}